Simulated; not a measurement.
{"formula": "CsLaPdO3", "space_group": "C2/m", "property": "electric field gradients and quadrupole couplings", "method": {"name": "r²SCAN", "program": "dft", "known_error": "In our tests on 74 crystals, 83 quadrupole couplings of various elements lay typically 10% from the measured ones, and within 25% four times in five, though small ones can be far off."}, "notes": ["The gradients are for atoms at rest. Vzz is the tensor's principal value of largest size. A coupling is the size of eQVzz/h, for the isotope's tabulated quadrupole moment Q (Stone, IAEA, INDC(NDS)-0833, 2021). A site's number counts its element's sites in the structure's order."], "caution": "The crystal's structure or ground state is in some doubt; see the notes after the results.", "structure": {"cell": {"a": 13.595, "b": 4.007, "c": 8.198, "beta": 104.37}, "sites": [["Cs", "4i", 0.1405, 0, 0.0629], ["La", "4i", 0.1493, 0, 0.575], ["Pd", "4i", 0.4901, 0, 0.7023], ["O", "4i", 0.0089, 0, 0.3251], ["O", "4i", 0.3323, 0, 0.6213], ["O", "4i", 0.3556, 0, 0.2429]], "relaxed_in": "r²SCAN", "starting_structure": "a calculated one, made by putting other elements into a structure from the Materials Project or the Crystallography Open Database and relaxing it with the learned potential PET-OMat"}, "values": {"sites": {"Cs": {"Vzz_1e21_V_per_m2": -12.3, "asymmetry": 0.25, "isotope": "133Cs", "quadrupole_coupling_size_MHz": 1.02, "highest_NQR_line_MHz": 0.218}, "La": {"Vzz_1e21_V_per_m2": 6.18, "asymmetry": 0.6, "Vzz_axis": "at 74° to its shortest bond (to O)", "isotope": "139La", "quadrupole_coupling_size_MHz": 30.8, "highest_NQR_line_MHz": 6.34}, "Pd": {"Vzz_1e21_V_per_m2": null}, "O1": {"Vzz_1e21_V_per_m2": 14.3, "asymmetry": 0.26, "isotope": "17O", "quadrupole_coupling_size_MHz": 8.87, "highest_NQR_line_MHz": 2.63}, "O2": {"Vzz_1e21_V_per_m2": 7.81, "asymmetry": 0.06, "isotope": "17O", "quadrupole_coupling_size_MHz": 4.84, "highest_NQR_line_MHz": 1.45}, "O3": {"Vzz_1e21_V_per_m2": 10.6, "asymmetry": 0.12, "isotope": "17O", "quadrupole_coupling_size_MHz": 6.54, "highest_NQR_line_MHz": 1.96}}}, "ground_state": {"method": "r²SCAN", "program": "dft", "energy_above_hull_meV_per_atom": 0, "magnetic_order": "none"}, "notes_on_the_results": {"notes": ["In 10²¹ V/m², Vzz comes out as −7.34 (asymmetry 0.59) at Pd. That isn't given as a value, since it's what is left of large parts that cancel, on which our codes have disagreed.", "The remaining notes are on the crystal's structure and ground state.", "In our tests on compounds of Rh, Ir, Pd, Pt or Au with oxygen or a halogen, so narrow a gap in r²SCAN was typically 45 to 65% narrower than HSE06's, which may itself be too wide."]}, "run_times": {"this_property": ["r²SCAN single point with electric field gradients (12 atoms, 200 k-points): 26 s on 4 vCPUs (Intel Xeon)."]}}